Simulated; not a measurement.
{"formula": "HgCd2S3", "space_group": "Cc", "property": "point defect", "of": {"defect": "interstitial Cd"}, "method": {"name": "HSE06 supercell at one k-point, with the atoms held where r²SCAN+rVV10 left them after a search in PBEsol, and corrected for its size", "program": "VASP 6.6.1, with our DFT code for the band gap and the permittivities, and pydefect 0.10.1 for the correction", "known_error": "This sort of defect wasn't checked systematically, but donors' levels deeper than 0.1 eV were 0.3 eV from measured ones on average, and anion vacancies' 0.5 eV."}, "notes": ["Charges from +2 to 0 were calculated, in a supercell of 48 atoms whose images lie 11.0 Å apart. There, at one mean-value k-point, away from Γ, VASP relaxed six defect structures with PBEsol, and then, with r²SCAN+rVV10, the best at each charge that the defect held. A relaxation stops, often at its first step in the second functional, once it is predicted to gain under 4 meV more in the first or 8 meV in the second, and that gain is counted. One that runs out of steps may have up to 50 meV left. The size correction (after Kumagai and Oba) uses a static permittivity of 11.8 to 12.6 by axis.", "Only its likeliest places were calculated, so a lower one may have been missed. Only the nearest neighbours are listed, so longer bonds may be left out.", "A shallow level's depth isn't the hybrid's own, since the model takes its mass and permittivity from the study in r²SCAN.", "The remaining notes are on the crystal's structure and ground state.", "Without spin–orbit coupling, a narrow gap in r²SCAN+rVV10 of a compound of Sb, Te, Hg or Tl can be too wide as well as too narrow."], "caution": "Some of these results are doubtful; see the notes after them.", "values": {"host_band_gap_eV": 1.52, "stable_charges": [2, 1, 0], "further_charges_may_be_stable": true, "transition_levels": [{"charges": "+2/+1", "above_valence_band_eV": 1.48, "below_conduction_band_eV": 0.05, "kind": "shallow donor"}, {"charges": "+1/0", "above_valence_band_eV": 1.51, "below_conduction_band_eV": 0.01, "kind": "shallow donor"}]}, "structure": {"cell": {"a": 7.182, "b": 12.436, "c": 7.188, "beta": 109.53}, "sites": [["Hg", "4a", 0, 0.0841, 0], ["Cd", "4a", 0.0001, 0.25, 0.5002], ["Cd", "4a", 0.4985, 0.0829, 0.5002], ["S", "4a", 0.3729, 0.4159, 0.123], ["S", "4a", 0.3739, 0.2483, 0.6266], ["S", "4a", 0.3774, 0.0837, 0.1266]], "relaxed_in": "r²SCAN+rVV10", "starting_structure": "a calculated one from the Alexandria database"}, "ground_state": {"method": "r²SCAN+rVV10", "program": "our DFT code", "energy_above_hull_meV_per_atom": 18, "magnetic_order": "none"}, "notes_on_the_results": {"notes": ["VASP then ran HSE06 on two of the defect's structures and on the perfect cell, with the atoms held. Those are the states that were stable in r²SCAN or might become so, and the hybrid hasn't tested any other charge. The valence-band top is the perfect cell's highest level, moved by r²SCAN's step from its k-point to the true top, and the gap of 1.5 eV is HSE06's by our DFT code. These values leave out spin–orbit coupling, which hardly changes the ground state's gap.", "As the Fermi level rises through the gap, the defect's charge goes from +2 to +1, then 0. (+2/+1) is shallow: no deeper state of its electron was found, and a hydrogen-like model with a calculated band mass of 0.12 free-electron masses binds it by roughly 0.047 eV. (+1/0) is shallow: no deeper state of its electron was found, and a hydrogen-like model with a calculated band mass of 0.12 free-electron masses binds it by roughly 0.012 eV. No negative state was found to be stable in the gap.", "Counting from the valence-band top, the study from r²SCAN+rVV10's energies, in the same gap, has (+2/+1) shallow, about 0.047 eV from the conduction-band bottom by a hydrogen-like model; (+1/0) shallow, about 0.012 eV from the conduction-band bottom by a hydrogen-like model.", "At a charge of +2, it has 4 S at 2.52 to 2.57 Å.", "In HSE06 some of the charge is in a band at a charge of +1, so that state is left out.", "No run was made at a negative charge, since the search stops where PBEsol shows no level of the defect's own for more electrons, so such a state isn't ruled out.", "These further numbers aren't settled. A state at a charge of +1 isn't counted, since some of the charge is in a band. If it is counted, then by HSE06's own states, at +2 and +1, (+2/+1) lies 0.45 eV inside the conduction band. The energy of so spread an electron depends on the cell. At its one k-point, the perfect crystal's lowest empty level lies 0.93 eV above the conduction-band bottom, and the electron gains up to 0.11 eV by exchange with itself."]}, "run_times": {"this_property": ["Our DFT code, r²SCAN single point, 2 runs (12 atoms): 10 s (32 k-points) and 32 s (135 k-points) on 4 vCPUs (AMD EPYC).", "Our DFT code, r²SCAN single point with band energies (12 atoms, 84 k-points, bands at 150 k-points): 22 s on 16 vCPUs (AMD EPYC).", "Our DFT code, r²SCAN single point with band energies, 2 runs (12 atoms): 18 s (4×4×4 k-mesh, bands at 4 k-points) and 33 s (84 k-points, bands at 5 k-points) on 4 vCPUs (AMD EPYC).", "Our DFT code, HSE06 single point (12 atoms, 63 k-points): 2.4 min on 16 vCPUs (AMD EPYC).", "Our DFT code, r²SCAN DFPT Γ-point phonons, permittivity and Born charges with their ground state (12 atoms, 84 k-points, 288-point k-mesh for the density and further k-points of its own for the field's response): 5.0 min on 16 vCPUs (AMD EPYC).", "pydefect, finite-size charge corrections, 7 runs: 2 to 3 s each on 4 vCPUs, summing to 17 s.", "Its runs, timed or not, include those on the perfect crystal, and the semilocal search for the defect's structures."]}}